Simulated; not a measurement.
{"material": "I4/mmm In(101) on C2/m NiPS₃(001)", "family": "metals on semiconductors and insulators", "design": {"substrate": "NiPS3", "film": "In", "fit": 1}, "method": "One abrupt interface between two stoichiometric slabs in vacuum, at 0 K, with the film strained to the substrate. Indices are on the axes of each space group's standard setting. Each crystal was relaxed beforehand in r²SCAN+rVV10 in VASP. The learned potential PET-MAD ranked its faces and endings, and with D3 chose the arrangement, and but for magnetic metals and some other magnets set the film's thinning and inner displacements and each slab's far face, which DFT holds as they are. r²SCAN+rVV10 in our DFT code (PAW, 480 eV, dipole correction) relaxed up to 6 Å on each side of the interface, and the same atoms of each slab alone, for up to three pairs of endings. The values are those of the pair with the highest work of separation less the cost of its two cuts, which is the potential's less what the bare slabs gain in DFT. Band edges are those of the unstrained bulk crystals in HSE06, plus any spin–orbit shift from r²SCAN in VASP, lined up by the atoms' potentials in each slab's middle, and followed to the interface along any field there.", "check_against_measurements": {"summary": "The barriers were compared with published measurements on 249 pairs, whatever face was measured and with a pair's two barriers related by its measured gap, and were 0.45 eV off for electrons and 0.53 for holes (root mean square), with the largest misses on wide gaps. Their differences between two substrates under one metal beat predicting none, though for electrons only narrowly without the gaps of over 5 eV, but those between two metals on one substrate didn't: they were 0.44 eV off against 0.38, though 70% of those measured at 0.2 eV or more had the right sign. The works were compared with those of 62 pairs, mostly from liquid drops on ceramics or glass and then raised by 28% (the median by which the solid metals' calculated surface energies exceed their liquids' measured surface tensions), and were 0.76 J/m² too high on average, most of all on nitrides, SiC and diamond, and their differences were worse than predicting none (1.04 against 0.54 J/m²). The dipole is unchecked. Where two metals' barriers were calculated to differ by 0.65 eV or more, the measured difference was typically a third of that, so a ranking of metals is the calculation's, and may not hold in real contacts. The 25 electron barriers that were calculated at 0.6 eV or less, with 1.5 eV or more for holes, were 0.5 eV too low on average. About a fifth of the library was added after this comparison: most of its magnets, ordered alloys and semimetals, every crystal of over 24 atoms, and those with Pr, Nd or a noble gas. Eleven electron barriers with those metals, seven of them Cr's, were then 0.77 eV off, or 0.43 without Cr on BN, which was 2.2 eV too low. Three more were stopped unfinished.", "properties": {"electron barrier": {"bar": "missed, with an error in a change of substrate of 0.63 eV, against a bar of 0.40 and 1.31 for predicting no change", "least_change_taken_as_resolved": "0.65 eV"}, "hole barrier": {"bar": "missed, with an error in a change of substrate of 0.80 eV, against a bar of 0.40 and 1.71 for predicting no change", "least_change_taken_as_resolved": "0.8 eV"}}, "failed": {"a barrier's change between two metals on one substrate": "an error of 0.44 eV, against a bar of 0.40 and 0.38 for predicting no change", "work of separation": "an error in a change of 1.04 J/m², against a bar of 0.45 and 0.54 for predicting no change"}}, "warnings": ["HSE06 can miss a magnet's gap by over 1 eV. It makes those of iron(III)'s and chromium(III)'s oxides too wide, and those of manganese(II)'s compounds too narrow.", "Nothing tests how far the two crystals would react in time, or whether this interface could be grown. Other faces, endings or oxygen contents can give very different values."], "caution": "Some of these results are doubtful; see the notes after them.", "substrate": {"formula": "NiPS3", "space_group": "C2/m", "face": "(001)", "cells_in_the_ending": 1, "outer_planes_before_relaxing": "S₆, P₂ at 0.5 Å, Ni₄ at 1.5 Å, P₂ at 2.6 Å", "on_the_relaxed_bare_face": "each element's outermost atom lies at a depth of 0.0 Å for S, 0.5 Å for P and 1.5 Å for Ni", "space_group_note": "The group is that without the spins. The cell was relaxed in a magnetic order of lower symmetry.", "hse06_gap_eV": 2.99, "r2scan_rvv10_gap_without_spin_orbit_coupling_eV": 1.57, "spin_orbit_coupling_included": false, "bare_ionisation_energy_eV": 6.81, "bare_electron_affinity_eV": 3.82}, "film": {"formula": "In", "space_group": "I4/mmm", "face": "(101)", "cells_in_the_ending": 1, "outer_planes_before_relaxing": "In, In at 2.7 Å", "note": "The lattice lengths are the unstrained crystal's, and the bare levels the strained film's.", "bare_work_function_eV": 3.97}, "fit": "6 cells of In(101) on 1 of NiPS₃(001), with [10-1] along [100], in 58.2 Å² and 110 atoms; the film is strained by +1.2% and +0.6% in the plane and −1.4% along its normal", "values": {"electron_barrier_eV": 0.96, "hole_barrier_eV": 2.04, "work_of_separation_J_per_m2": 0.4, "shortest_distance_across_A": 3.28, "interface_dipole_eV": -0.8}, "standard_errors": {}, "definitions": {"electron_barrier_eV": "The substrate's conduction edge less the Fermi level.", "hole_barrier_eV": "The Fermi level less the substrate's valence edge.", "work_of_separation_J_per_m2": "The energy to part the interface into two relaxed slabs, with the film still strained.", "shortest_distance_across_A": "The shortest distance between an atom of the substrate and one of the film.", "interface_dipole_eV": "How far joining raises the film's levels against the substrate's, from where a common vacuum level puts them."}, "search": ["the learned potential PET-MAD, with D3's dispersion, relaxed 32 placings, and has a work of separation of 0.42 J/m² for this one", "NiPS₃ ends, before relaxing and in one cell of its face, in S₆, P₂ at 0.5 Å, Ni₄ at 1.5 Å, P₂ at 2.6 Å", "the potential has no spin, and was given Mg in place of Ni", "in the search, magnetic NiPS₃ kept its bulk's structure throughout"], "other_endings": [], "bonding": "shortest distance across 3.28 Å (In–S, the film's atom first); contacts within 1.17 times their covalent radii and 0.7 Å of both atoms' shortest: none", "magnetism": ["bulk NiPS₃ is antiferromagnetic, with 1.4 µB on Ni, which came lowest from 10 collinear starts in VASP's r²SCAN before it was relaxed, though another nearly ties with it; longer and non-collinear orders weren't tried, and the real crystal's may differ", "in our DFT code's spheres, which differ from VASP's, its magnetic atoms nearest the interface have 1.3 µB on Ni, against 1.4 µB on Ni at the bare face; inside the slab they have 1.4 µB on Ni", "NiPS₃'s cells are counted as magnetic ones, and its slab's moments needn't cancel", "with spins started as in the bulk, the joined cell has 0.0 µB, and its parts 0.0"], "moments_of_the_structures_atoms_bohr_magnetons": [-0.0, 0.0, 0.07, -0.07, -0.07, 0.07, 0.0, 0.0, 1.39, -1.39, -1.39, 1.39, 0.0, 0.0, -0.07, 0.07, 0.07, -0.07, 0.0, -0.0, 0.0, -0.0, 0.07, -0.07, -0.07, 0.07, 0.0, 0.0, 1.38, -1.38, -1.38, 1.38, -0.0, 0.0, -0.07, 0.07, 0.07, -0.07, 0.0, -0.0, -0.0, 0.0, 0.07, -0.07, -0.07, 0.07, 0.0, -0.0, 1.38, -1.38, -1.38, 1.38, 0.0, -0.0, -0.07, 0.07, 0.07, -0.07, -0.0, -0.0, -0.0, 0.0, 0.07, -0.07, -0.07, 0.07, -0.0, 0.0, 1.31, -1.31, -1.31, 1.31, 0.0, -0.0, -0.06, 0.06, 0.06, -0.06, 0.0, -0.0, -0.0, 0.0, 0.0, -0.0, 0.0, -0.0, 0.0, 0.0, -0.0, -0.0, 0.0, -0.0, -0.0, -0.0, -0.0, 0.0, -0.0, -0.0, 0.0, -0.0, 0.0, -0.0, -0.0, 0.0, 0.0, -0.0, 0.0, 0.0, -0.0, 0.0], "structure": {"cell_A": [[5.801, 0.0, 0.0], [0.0, 10.041, 0.0], [0.0, 0.0, 50.4]], "symbols": "S S S S S S P P Ni Ni Ni Ni P P S S S S S S S S S S S S P P Ni Ni Ni Ni P P S S S S S S S S S S S S P P Ni Ni Ni Ni P P S S S S S S S S S S S S P P Ni Ni Ni Ni P P S S S S S S In In In In In In In In In In In In In In In In In In In In In In In In In In In In In In", "substrate_atoms": 80, "positions_from_the_learned_potential_A": [[2.44, 7.53, 7.23], [5.34, 2.51, 7.23], [5.41, 9.25, 7.23], [5.41, 5.81, 7.23], [2.51, 4.23, 7.23], [2.51, 0.79, 7.23], [4.42, 7.53, 7.68], [1.52, 2.51, 7.68], [4.41, 0.84, 8.76], [4.41, 4.18, 8.76], [1.51, 5.86, 8.76], [1.51, 9.2, 8.76], [4.41, 7.53, 9.84], [1.5, 2.51, 9.84], [3.42, 5.81, 10.28], [3.42, 9.25, 10.28], [0.52, 0.79, 10.28], [0.52, 4.23, 10.28], [0.59, 7.53, 10.29], [3.49, 2.51, 10.29], [4.35, 7.53, 13.56], [1.45, 2.51, 13.56], [1.52, 9.25, 13.56], [1.52, 5.81, 13.56], [4.42, 4.23, 13.56], [4.42, 0.79, 13.56], [0.53, 7.53, 14.01], [3.43, 2.51, 14.01], [0.52, 0.84, 15.09], [0.52, 4.18, 15.09], [3.43, 5.86, 15.09], [3.43, 9.2, 15.09], [0.52, 7.53, 16.16], [3.42, 2.51, 16.16], [5.33, 5.81, 16.61], [5.33, 9.25, 16.61], [2.43, 0.79, 16.61], [2.43, 4.23, 16.61], [2.5, 7.53, 16.61], [5.4, 2.51, 16.61], [0.46, 7.53, 19.88], [3.36, 2.51, 19.88], [3.43, 9.25, 19.89], [3.43, 5.81, 19.89], [0.53, 4.23, 19.89], [0.53, 0.79, 19.89], [2.44, 7.53, 20.34], [5.35, 2.51, 20.34], [2.44, 0.84, 21.41], [2.44, 4.18, 21.41], [5.34, 5.86, 21.41], [5.34, 9.2, 21.41], [2.43, 7.53, 22.49], [5.33, 2.51, 22.49], [1.44, 5.81, 22.94], [1.44, 9.25, 22.94], [4.34, 0.79, 22.94], [4.34, 4.23, 22.94], [4.41, 7.53, 22.94], [1.51, 2.51, 22.94], [2.38, 7.53, 26.21], [5.28, 2.51, 26.21], [5.35, 9.25, 26.22], [5.35, 5.81, 26.22], [2.45, 4.23, 26.22], [2.45, 0.79, 26.22], [4.36, 7.53, 26.66], [1.46, 2.51, 26.66], [4.35, 0.84, 27.74], [4.35, 4.18, 27.74], [1.45, 5.86, 27.74], [1.45, 9.2, 27.74], [4.34, 7.53, 28.82], [1.44, 2.51, 28.82], [3.35, 5.81, 29.27], [3.35, 9.25, 29.27], [0.45, 0.79, 29.27], [0.45, 4.23, 29.27], [0.53, 7.53, 29.27], [3.43, 2.51, 29.27], [4.37, 4.24, 43.17], [3.38, 5.91, 40.49], [5.29, 5.92, 37.91], [4.31, 4.24, 35.31], [3.35, 2.54, 32.59], [1.47, 5.92, 43.17], [0.48, 7.59, 40.49], [2.39, 7.6, 37.91], [1.4, 5.91, 35.31], [0.44, 4.22, 32.59], [4.37, 7.59, 43.17], [3.38, 9.26, 40.49], [5.29, 9.27, 37.91], [4.3, 7.59, 35.3], [3.34, 5.88, 32.59], [1.47, 9.26, 43.17], [0.48, 0.89, 40.49], [2.39, 0.9, 37.91], [1.39, 9.27, 35.31], [0.45, 7.56, 32.61], [4.37, 0.9, 43.17], [3.38, 2.57, 40.49], [5.29, 2.57, 37.91], [4.3, 0.89, 35.31], [3.33, 9.23, 32.59], [1.47, 2.57, 43.17], [0.48, 4.24, 40.49], [2.39, 4.25, 37.91], [1.4, 2.57, 35.3], [0.43, 0.87, 32.59]], "relaxed_positions_A": [[2.44, 7.53, 7.23], [5.34, 2.51, 7.23], [5.41, 9.25, 7.23], [5.41, 5.81, 7.23], [2.51, 4.23, 7.23], [2.51, 0.79, 7.23], [4.42, 7.53, 7.68], [1.52, 2.51, 7.68], [4.41, 0.84, 8.76], [4.41, 4.18, 8.76], [1.51, 5.86, 8.76], [1.51, 9.2, 8.76], [4.41, 7.53, 9.84], [1.5, 2.51, 9.84], [3.42, 5.81, 10.28], [3.42, 9.25, 10.28], [0.52, 0.79, 10.28], [0.52, 4.23, 10.28], [0.59, 7.53, 10.29], [3.49, 2.51, 10.29], [4.35, 7.53, 13.56], [1.45, 2.51, 13.56], [1.52, 9.25, 13.56], [1.52, 5.81, 13.56], [4.42, 4.23, 13.56], [4.42, 0.79, 13.56], [0.53, 7.53, 14.01], [3.43, 2.51, 14.01], [0.52, 0.84, 15.09], [0.52, 4.18, 15.09], [3.43, 5.86, 15.09], [3.43, 9.2, 15.09], [0.52, 7.53, 16.16], [3.42, 2.51, 16.16], [5.33, 5.81, 16.61], [5.33, 9.25, 16.61], [2.43, 0.79, 16.61], [2.43, 4.23, 16.61], [2.5, 7.53, 16.61], [5.4, 2.51, 16.61], [0.46, 7.53, 19.88], [3.36, 2.51, 19.88], [3.43, 9.25, 19.89], [3.43, 5.81, 19.89], [0.53, 4.23, 19.89], [0.53, 0.79, 19.89], [2.44, 7.53, 20.34], [5.35, 2.51, 20.34], [2.44, 0.84, 21.41], [2.44, 4.18, 21.41], [5.34, 5.86, 21.41], [5.34, 9.2, 21.41], [2.43, 7.53, 22.49], [5.33, 2.51, 22.49], [1.44, 5.81, 22.94], [1.44, 9.25, 22.94], [4.34, 0.79, 22.94], [4.34, 4.23, 22.94], [4.41, 7.53, 22.94], [1.51, 2.51, 22.94], [2.38, 7.53, 26.22], [5.28, 2.51, 26.22], [5.35, 9.25, 26.23], [5.35, 5.81, 26.23], [2.45, 4.23, 26.23], [2.45, 0.79, 26.23], [4.36, 7.53, 26.66], [1.46, 2.51, 26.66], [4.35, 0.85, 27.73], [4.35, 4.17, 27.73], [1.45, 5.87, 27.73], [1.45, 9.19, 27.73], [4.34, 7.53, 28.84], [1.44, 2.51, 28.84], [3.34, 5.81, 29.27], [3.35, 9.26, 29.27], [0.44, 0.79, 29.27], [0.44, 4.23, 29.27], [0.53, 7.53, 29.29], [3.43, 2.51, 29.29], [4.27, 4.24, 43.17], [3.28, 5.91, 40.49], [5.19, 5.92, 37.9], [4.32, 4.24, 35.33], [3.34, 2.54, 32.57], [1.37, 5.91, 43.17], [0.38, 7.58, 40.49], [2.29, 7.59, 37.9], [1.42, 5.92, 35.33], [0.44, 4.21, 32.57], [4.27, 7.58, 43.17], [3.28, 9.25, 40.49], [5.19, 9.26, 37.9], [4.32, 7.59, 35.32], [3.34, 5.89, 32.57], [1.37, 9.26, 43.17], [0.38, 0.89, 40.49], [2.29, 0.9, 37.9], [1.42, 9.26, 35.33], [0.44, 7.56, 32.57], [4.27, 0.89, 43.17], [3.28, 2.56, 40.49], [5.19, 2.57, 37.9], [4.32, 0.89, 35.33], [3.33, 9.23, 32.57], [1.37, 2.56, 43.17], [0.38, 4.23, 40.49], [2.29, 4.24, 37.9], [1.43, 2.57, 35.32], [0.43, 0.87, 32.57]], "largest_force_eV_per_A": 0.058}, "notes_on_the_results": {"known_limit": "Against measurements of liquid metals on crystals with a gap, this method's works of separation did worse than predicting no change. They are those of ideal, clean faces, and can be many times the measured ones, above all on diamond, SiC and nitrides. ", "warnings": ["The calculated cell of In differs in shape from its measured one by over 5%, so the fit and the strains may not be the real crystal's."]}, "run_times": ["structure search with the learned potential PET-MAD and D3 (110 atoms): 79 s on 16 vCPUs (AMD EPYC).", "r²SCAN+rVV10 potentials and edges of a bulk crystal in our DFT code (20 atoms): 22 s on 16 vCPUs (AMD EPYC).", "HSE06 band edges of a bulk crystal in our DFT code (20 atoms): 23 s on 16 vCPUs (AMD EPYC).", "r²SCAN+rVV10 relaxation of a slab in our DFT code, 3 runs (30 to 110 atoms): 23 to 762 s each on 16 vCPUs (AMD EPYC).", "r²SCAN+rVV10 single point of a slab in our DFT code (110 atoms): 489 s on 60 vCPUs (Intel Xeon).", "r²SCAN+rVV10 single point of a slab in our DFT code, 2 runs (30 to 80 atoms): 31 to 156 s each on 16 vCPUs (AMD EPYC, Intel Xeon)."]}